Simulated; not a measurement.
{"formula": "Sc6SnGe2Se3", "space_group": "C2/m", "property": "electric field gradients and quadrupole couplings", "method": {"name": "r²SCAN", "program": "dft", "known_error": "In our tests on 74 crystals, 83 quadrupole couplings of various elements lay typically 10% from the measured ones, and within 25% four times in five, though small ones can be far off."}, "notes": ["The gradients are for atoms at rest. Vzz is the tensor's principal value of largest size. A coupling is the size of eQVzz/h, for the isotope's tabulated quadrupole moment Q (Stone, IAEA, INDC(NDS)-0833, 2021). A site's number counts its element's sites in the structure's order.", "Spin–orbit coupling is left out, which can move the gradients at and beside Sn. In our tests it moved some heavy elements' by next to nothing, and Bi's in Bi₂Se₃ by over half."], "caution": "Some of these results are doubtful; see the notes after them.", "structure": {"cell": {"a": 17.261, "b": 3.897, "c": 7.957, "beta": 104.07}, "sites": [["Sc", "4i", 0.1719, 0, 0.5752], ["Sc", "4i", 0.1705, 0, 0.0975], ["Sc", "4i", 0.496, 0, 0.7386], ["Sn", "2a", 0, 0, 0], ["Ge", "4i", 0.3334, 0, 0.666], ["Se", "2c", 0, 0, 0.5], ["Se", "4i", 0.3341, 0, 0.1683]], "relaxed_in": "r²SCAN", "starting_structure": "a calculated one from the Alexandria database"}, "values": {"sites": {"Sc1": {"Vzz_1e21_V_per_m2": 0.37, "asymmetry": 0.15, "Vzz_axis": "at 38° to its shortest bond (to Ge)", "isotope": "45Sc", "quadrupole_coupling_size_MHz": 1.95, "highest_NQR_line_MHz": 0.416}, "Sc2": {"Vzz_1e21_V_per_m2": -0.49, "asymmetry": 0.65, "Vzz_axis": "along its bonds to Se and Sn", "isotope": "45Sc", "quadrupole_coupling_size_MHz": 2.58, "highest_NQR_line_MHz": 0.529}, "Sc3": {"Vzz_1e21_V_per_m2": 0.5, "asymmetry": 0.22, "Vzz_axis": "along its bonds to Ge and Se", "isotope": "45Sc", "quadrupole_coupling_size_MHz": 2.67, "highest_NQR_line_MHz": 0.569}, "Sn": {"Vzz_1e21_V_per_m2": 8.45, "asymmetry": 0.66}, "Ge": {"Vzz_1e21_V_per_m2": -1.22, "asymmetry": 0.82, "isotope": "73Ge", "quadrupole_coupling_size_MHz": 5.76, "highest_NQR_line_MHz": 0.907}, "Se1": {"Vzz_1e21_V_per_m2": -2.72, "asymmetry": 0.29}, "Se2": {"Vzz_1e21_V_per_m2": -1.52, "asymmetry": 0.73}}}, "ground_state": {"method": "r²SCAN", "program": "dft", "energy_above_hull_meV_per_atom": 45, "magnetic_order": "none"}, "notes_on_the_results": {"notes": ["At Sn, Ge, Se1 and Se2, a coarser mesh of k-points may change the gradient by up to a quarter, or by 0.04 × 10²¹ V/m² where it is small.", "Where the asymmetry is near 1, Vzz's sign and axis say little."]}, "run_times": {"this_property": ["r²SCAN single point with electric field gradients, 2 runs (12 atoms): 13 s (405 k-points) and 39 s (756 k-points) on 16 vCPUs."]}}